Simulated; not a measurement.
{"formula": "HfNiC", "space_group": "P-62m", "property": "relaxed structure and formation energy", "method": {"name": "r²SCAN", "program": "dft", "known_error": "On alloys and other crystals with few anions or none in our tests, it missed measured formation enthalpies by 0.05 eV per atom and volumes by 1.5% on average. Its competing phases and elements may have used any of our builds. Put on one zero, their energies agreed within 0.13 meV per atom in nine of ten, but about one magnetic run in fifty ended in another state."}, "notes": ["A learned potential took the relaxation's first steps, and DFT finished it. No distortion of lower symmetry was looked for, except any that an order of spins or orbitals brings, so the crystal may be unstable against one.", "The values with spin–orbit coupling rest on a further run, with no atom moved. All the others leave it out.", "The hull is built from a list of measured and predicted phases of these elements, in the same method. Most of those were relaxed by a learned potential and then loosely by DFT, which in a few left the potential's cell as it was.", "In our tests the cohesive energies of 22 transition metals missed by 0.4 eV per atom on average, and a compound carries its elements' errors in proportion.", "The states at the Fermi level are averaged over about 0.1 eV.", "A label such as C1 counts that element's sites, in the structure's order.", "Our list of phases has no other structure of this formula, so none was compared."], "structure": {"cell": {"a": 5.928, "c": 3.287}, "sites": [["Hf", "3f", 0.4015, 0, 0], ["Ni", "3g", 0.748, 0, 0.5], ["C", "1a", 0, 0, 0], ["C", "2d", "1/3", "2/3", 0.5]], "relaxed_in": "r²SCAN", "before_relaxation": {"source": "a guess, made by putting other elements into a known structure and scaling its cell", "space_group": "P-62m", "cell": {"a": 5.897, "c": 3.237}, "sites": [["Hf", "3f", 0.4104, 0, 0], ["Ni", "3g", 0.7487, 0, 0.5], ["C", "1a", 0, 0, 0], ["C", "2d", "1/3", "2/3", 0.5]]}}, "values": {"formation_energy_eV_per_atom": -0.362, "energy_above_hull_meV_per_atom": 362, "cohesive_energy_eV_per_atom": 6.57, "band_gap_eV": 0.0, "states_at_fermi_level_per_eV_per_atom": 0.12, "unenhanced_sommerfeld_coefficient_mJ_per_K2_per_mol_of_atoms": 0.29, "density_g_per_cm3": 12.41, "volume_Å3_per_atom": 11.11, "magnetic_order": "none", "formation_energy_with_spin_orbit_eV_per_atom": -0.362, "band_gap_with_spin_orbit_eV": 0.0, "states_at_fermi_level_with_spin_orbit_per_eV_per_atom": 0.13, "dimensions_of_bonding": 3, "is_polar": false, "nearest_neighbours_Å": {"Ni–C": 2.22, "Hf–C": 2.38}, "neighbours": {"Hf": "5 C (1 at 2.38 and 4 at 2.44 Å), 6 Ni (2 at 2.63 and 4 at 2.65 Å) and 4 Hf at 3.13 Å", "Ni": "4 C (2 at 2.22 and 2 at 2.26 Å), 2 Ni at 2.59 Å and 6 Hf (2 at 2.63 and 4 at 2.65 Å) [NiC₄ tetrahedron, angles 95 to 116°]", "C1": "6 Ni at 2.22 Å and 3 Hf at 2.38 Å", "C2": "3 Ni at 2.26 Å and 6 Hf at 2.44 Å"}, "lowest_mixture_of_other_formulas": [{"formula": "HfC", "space_group": "Fm-3m", "share_of_atoms": 0.667, "formation_energy_eV_per_atom": -1.086, "structure_is_from": "the Materials Project"}, {"formula": "Ni", "share_of_atoms": 0.333}], "energy_above_that_mixture_meV_per_atom": 362}, "notes_on_the_results": {"notes": ["Through its 5 C, Hf shares edges with 6 Hf and 6 Ni, and corners with 10 Hf (Hf–C–Hf 120 to 137°) and 6 Ni. Through its 4 C, Ni shares edges with 6 Hf and 2 Ni, and corners with 6 Hf and 10 Ni (Ni–C–Ni 95 to 141°).", "The formation energy is relative to hcp Hf, ferromagnetic fcc Ni and graphite.", "No lower state came from starting with parallel spins.", "It has no gap, as the valence and conduction bands overlap, by at least 0.58 eV.", "With spin–orbit coupling it has no gap, as the valence and conduction bands overlap by at least 0.53 eV. Without it there is none, as they overlap by at least 0.58 eV. The two overlaps come from different k-points, so a change in them needn't all be the coupling's."]}, "run_times": {"relaxation_and_ground_state": ["The learned potential PET-OMat, first guess at the structure, which DFT may not use (9 atoms): 8 s on 4 vCPUs (AMD EPYC).", "r²SCAN single point, 5 runs (9 atoms): from 10 s (396 k-points, light settings) to 20 s (1,215 k-points) on 4 vCPUs (AMD EPYC), summing to 67 s.", "r²SCAN relaxation (9 atoms, 539 k-points, 7 steps): 16 s on 4 vCPUs (AMD EPYC).", "r²SCAN single point with band energies, 3 runs (9 atoms, 588 k-points): from 12 s (bands at 13 k-points) to 27 s (bands at 196 k-points) on 4 vCPUs (AMD EPYC), summing to 52 s.", "r²SCAN single point with band energies (9 atoms, 588 k-points, bands at 555 k-points): 23 s on 16 vCPUs (AMD EPYC).", "r²SCAN single point with density of states (9 atoms, 225 k-points, 1,800-point k-mesh for the density of states): 16 s on 4 vCPUs (AMD EPYC).", "r²SCAN+SOC single point with density of states (9 atoms, 225 k-points, 1,800-point k-mesh for the density of states): 21 s on 16 vCPUs (AMD EPYC).", "r²SCAN+SOC single point with band energies (9 atoms, 225 k-points, bands at 11 k-points): 26 s on 4 vCPUs (AMD EPYC).", "Together these used 24 vCPU-minutes."]}}